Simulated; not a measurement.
{"formula": "Sb2TeI", "space_group": "R-3m", "property": "spin–orbit splittings at the band edges", "method": {"name": "r²SCAN with spin–orbit coupling", "program": "dft", "known_error": "In our tests on 11 semiconductors with no atom heavier than tellurium, r²SCAN's split-off energies were typically 5% under the measured ones (in Carrier and Wei, arXiv:cond-mat/0403409), while its gaps are usually too narrow, and its spin splittings have had only one test against measurement (Sakano et al., arXiv:1205.3005)."}, "notes": ["The bands, and so the gap, were made self-consistent with spin–orbit coupling, with no atom moved.", "The crystal has an inversion, which with time reversal keeps every level twofold, so no band's spins are split.", "Coordinates of k are in the reciprocal axes of the conventional cell.", "The remaining notes are on the crystal's structure and ground state.", "The ground state's two gaps alone don't show whether spin–orbit coupling has inverted the bands.", "Without spin–orbit coupling, a narrow gap in r²SCAN+rVV10 of a compound of Sb, Te, Hg or Tl can be too wide as well as too narrow.", "With spin–orbit coupling a gap in r²SCAN+rVV10 is usually too narrow, unless the bands are inverted, so it needn't be nearer the real one than the gap without."], "caution": "Some of these results are doubtful; see the notes after them.", "structure": {"cell": {"a": 4.233, "c": 55.56}, "sites": [["Sb", "6c", 0, 0, 0.0588], ["Sb", "6c", 0, 0, 0.1807], ["Te", "6c", 0, 0, 0.305], ["I", "6c", 0, 0, 0.4293]], "relaxed_in": "r²SCAN+rVV10", "starting_structure": "a calculated one, made by putting other elements into a structure from the Materials Project or the Crystallography Open Database and relaxing it with the learned potential PET-OMat"}, "values": {"r²SCAN_gap_without_the_coupling_eV": 0.38, "r²SCAN_gap_with_the_coupling_eV": 0.09, "valence_top_at": "zone-boundary point k = (0, 0, 1.5)", "conduction_bottom_at": "zone-boundary point k = (0, 0, 1.5)", "valence_spin_splitting_meV": 0, "valence_spin_splitting_coefficient_α_eV_Å": 0, "conduction_spin_splitting_meV": 0, "conduction_spin_splitting_coefficient_α_eV_Å": 0}, "ground_state": {"method": "r²SCAN+rVV10", "program": "dft", "energy_above_hull_meV_per_atom": 25, "magnetic_order": "none"}, "notes_on_the_results": {"notes": ["In so narrow a gap the coupling may have inverted the bands, which this calculation doesn't check.", "Without the coupling, the conduction edge at the zone-boundary point k = (0, 0, 1.5) has three levels within 334 meV. With it, the second pair of levels there lies 389 meV higher than the first, and the third 605 meV higher. The closest fit to one threefold level has a split-off energy of 404 meV. That doesn't count as a value, since levels so far apart may be unrelated, and fit by chance.", "Without the coupling, the valence edge isn't a threefold level that lies clear of the other bands, so it gets no split-off energy.", "The remaining notes are on the crystal's structure and ground state.", "The crystal's relaxation moved far from the starting structure."]}, "run_times": {"this_property": ["r²SCAN single point, 2 runs (8 atoms): 5 s (49 k-points) and 7 s (169 k-points) on 4 vCPUs.", "r²SCAN single point with band energies, 3 runs (8 atoms, 100 k-points): from 5 s (bands at 3 k-points) to 22 s (bands at 56 k-points) on 4 vCPUs, summing to 41 s.", "r²SCAN+SOC single point with band energies (8 atoms, 64 k-points, with a search for the band edges over many further k-points): 16 s on 16 vCPUs (Intel Xeon).", "Together these used 7.8 vCPU-minutes."]}}